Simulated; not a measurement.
{"formula": "KIBr4", "space_group": "I4/mcm", "property": "spin–orbit splittings at the band edges", "method": {"name": "r²SCAN with spin–orbit coupling", "program": "dft", "known_error": "In our tests on 11 semiconductors with no atom heavier than tellurium, r²SCAN's split-off energies were typically 5% under the measured ones (in Carrier and Wei, arXiv:cond-mat/0403409), while its gaps are usually too narrow, and its spin splittings have had only one test against measurement (Sakano et al., arXiv:1205.3005)."}, "notes": ["The bands, and so the gap, were made self-consistent with spin–orbit coupling, with no atom moved.", "The crystal has an inversion, which with time reversal keeps every level twofold, so no band's spins are split.", "Coordinates of k are in the reciprocal axes of the conventional cell.", "The remaining notes are on the crystal's structure and ground state.", "The gap of a halide in r²SCAN+rVV10 is typically 25 to 35% too narrow, by our tests.", "With spin–orbit coupling a gap in r²SCAN+rVV10 is usually too narrow, so it needn't be nearer the real one than the gap without."], "values": {"r²SCAN_gap_without_the_coupling_eV": 2.03, "r²SCAN_gap_with_the_coupling_eV": 1.89, "valence_top_at": "near k = (0, 0, 0.75)", "conduction_bottom_at": "zone-boundary point k = (0.5, 0.5, 0)", "valence_spin_splitting_meV": 0, "valence_spin_splitting_coefficient_α_eV_Å": 0, "conduction_spin_splitting_meV": 0, "conduction_spin_splitting_coefficient_α_eV_Å": 0}, "structure": {"cell": {"a": 7.869, "c": 13.839}, "sites": [["K", "4a", 0, 0, 0.25], ["I", "4d", 0, 0.5, 0], ["Br", "16l", 0.1738, 0.6738, 0.1355]], "relaxed_in": "r²SCAN+rVV10", "starting_structure": "a calculated one from the Alexandria database"}, "ground_state": {"method": "r²SCAN+rVV10", "program": "dft", "energy_above_hull_meV_per_atom": 0, "magnetic_order": "none"}, "notes_on_the_results": {"notes": ["Without the coupling, neither edge is a threefold level that lies clear of the other bands, so no split-off energy is given."]}, "run_times": {"this_property": ["r²SCAN single point, 2 runs (12 atoms): 13 s (5×5×5 k-mesh) and 16 s (3×3×3 k-mesh) on 4 vCPUs (Intel Xeon).", "r²SCAN single point with band energies, 2 runs (12 atoms, 3×3×3 k-mesh): 7 s (bands at 10 k-points) and 33 s (bands at 42 k-points) on 4 vCPUs (Intel Xeon).", "r²SCAN single point with band energies (12 atoms, 3×3×3 k-mesh, bands at 45 k-points): 10 s on 16 vCPUs (Intel Xeon).", "r²SCAN+SOC single point with band energies (12 atoms, 3×3×3 k-mesh, with a search for the band edges over many further k-points): 16 s on 16 vCPUs (Intel Xeon).", "Together these used 12 vCPU-minutes."]}}